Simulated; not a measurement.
{"formula": "Er2Si2O7", "space_group": "P2_1/c", "property": "phonon spectrum", "method": {"name": "harmonic phonons by finite displacements in r²SCAN", "program": "Our DFT code for the forces and phonopy 4.13 for the interpolation, with our own scripts for the force constants and sums", "known_error": "In our tests of r²SCAN on insulators without moments, the highest optical frequency at Γ, without any longitudinal shift, was typically 1.3% from the measured one (91 crystals) and the entropy at 298 K 1.2% (62), with nine in ten within about 6 and 4%, but one soft polar mode was 30% too low."}, "notes": ["The force constants are from frozen waves at 8 distinct wavevectors, on a superlattice that is at least 9 Å across.", "The LO–TO splitting is from Born charges and ε∞ found by perturbation theory in our DFT code with r²SCAN.", "The optical frequencies at Γ are without the shift of the longitudinal modes.", "On a superlattice under 10 Å across the displacements may be off by 5% or more, since it has few of the long waves on which they rest.", "The sums over the modes are given whether or not the crystal survives to each temperature, and leave out anharmonicity and thermal expansion.", "The sums also lack the part of the 4f electrons that are held in the core.", "An instability between the calculated wavevectors could be missed, as could a weak one to a uniform strain.", "The Debye temperature is that of a Debye spectrum with the same mean frequency, and can lie far from the usual one, which rests on the sound waves.", "The dispersion's lines are in the reciprocal axes of the conventional cell, and run from Γ up to the wave that doubles the primitive cell. A point with * is interpolated, which is least sure for the lowest branches, and can make a real mode imaginary. At ζ = 0 the longitudinal modes have their shift for that direction. On a superlattice under 10 Å across, a low mode with * can be off by half or more, as one was in our test of HfVGe.", "Wavevectors q are in the reciprocal axes of the conventional cell.", "Our tests of these vibrations against measurement had no crystal with a partly filled 4f shell in the core.", "The remaining notes are on the crystal's structure and ground state.", "Er is calculated as trivalent, with its 4f electrons held in the core, so their moment and levels are left out. Its PAW file is pslibrary's, regenerated with an added f projector that was set by agreement with VASP.", "The gap in r²SCAN is usually too narrow, but the 4f levels that are left out, above all Pr's and Tb's, can really lie inside a wide gap, and make the real one narrower still."], "structure": {"cell": {"a": 4.696, "b": 10.723, "c": 5.529, "beta": 96.13}, "sites": [["Er", "4e", 0.3895, 0.1508, 0.5929], ["Si", "4e", 0.1401, 0.6128, 0.3547], ["O", "2a", 0, 0, 0], ["O", "4e", 0.1194, 0.2034, 0.2544], ["O", "4e", 0.2955, 0.5512, 0.1316], ["O", "4e", 0.3778, 0.6836, 0.5405]], "relaxed_in": "r²SCAN", "starting_structure": "a measured one from the Crystallography Open Database"}, "values": {"has_imaginary_modes": false, "highest_frequency_cm-1": 1163, "optical_frequencies_at_gamma_cm-1": [56, 91, 92, 99, 106, 116, 144, 145, 151, 156, 156, 170, 175, 203, 210, 211, 213, 228, 229, 244, 265, 267, 276, 313, 317, 330, 337, 352, 369, 389, 412, 421, 423, 430, 438, 441, 467, 471, 477, 488, 496, 511, 512, 516, 569, 576, 580, 664, 664, 842, 848, 887, 906, 913, 914, 915, 941, 942, 946, 950, 957, 1101, 1138], "highest_longitudinal_frequency_at_gamma_cm-1": 1163, "frequencies_at_zone_boundary_cm-1": {"q = (0, 1/2, 0)": [39, 39, 63, 63, 89, 89, 99, 99, 119, 119, 147, 147, 161, 161, 170, 170, 208, 208, 213, 213, 227, 227, 261, 261, 283, 283, 316, 316, 340, 340, 359, 359, 393, 393, 426, 426, 429, 429, 467, 467, 473, 473, 498, 498, 513, 513, 567, 567, 589, 589, 664, 664, 845, 845, 910, 910, 914, 914, 941, 941, 947, 947, 958, 958, 1140, 1140], "q = (0, 0, 1/2)": [63, 63, 90, 90, 96, 96, 122, 122, 142, 142, 156, 156, 156, 156, 191, 191, 198, 198, 222, 222, 239, 239, 253, 253, 271, 271, 325, 325, 358, 358, 363, 363, 402, 402, 414, 414, 437, 437, 464, 464, 468, 468, 478, 478, 496, 496, 548, 548, 577, 577, 671, 671, 862, 862, 879, 879, 912, 912, 934, 934, 960, 960, 998, 998, 1119, 1119], "q = (1/2, 0, 0)": [64, 69, 91, 97, 102, 106, 113, 126, 127, 130, 144, 150, 160, 161, 173, 173, 195, 198, 230, 230, 234, 236, 263, 275, 279, 290, 313, 327, 331, 332, 357, 372, 381, 396, 401, 403, 431, 446, 457, 460, 479, 490, 493, 506, 511, 517, 522, 544, 558, 561, 659, 670, 851, 872, 878, 881, 905, 921, 922, 924, 928, 947, 1015, 1047, 1102, 1122], "q = (1/2, 1/2, 1/2)": [65, 65, 87, 87, 96, 96, 109, 109, 120, 120, 141, 141, 159, 159, 161, 161, 194, 194, 222, 222, 238, 238, 264, 264, 273, 273, 312, 312, 341, 341, 346, 346, 378, 378, 417, 417, 442, 442, 445, 445, 468, 468, 514, 514, 529, 529, 544, 544, 555, 555, 668, 668, 844, 844, 898, 898, 911, 911, 932, 932, 956, 956, 981, 981, 1109, 1109], "q = (1/2, 1/2, 0)": [69, 69, 89, 89, 97, 97, 123, 123, 136, 136, 144, 144, 162, 162, 170, 170, 197, 197, 221, 221, 240, 240, 272, 272, 284, 284, 316, 316, 328, 328, 374, 374, 381, 381, 424, 424, 426, 426, 454, 454, 480, 480, 504, 504, 517, 517, 530, 530, 560, 560, 664, 664, 863, 863, 876, 876, 911, 911, 925, 925, 938, 938, 1032, 1032, 1112, 1112], "q = (0, 1/2, 1/2)": [72, 72, 79, 79, 109, 109, 115, 115, 137, 137, 159, 159, 177, 177, 183, 183, 193, 193, 219, 219, 241, 241, 250, 250, 272, 272, 326, 326, 358, 358, 364, 364, 398, 398, 403, 403, 452, 452, 464, 464, 471, 471, 472, 472, 510, 510, 533, 533, 576, 576, 673, 673, 861, 861, 878, 878, 913, 913, 934, 934, 964, 964, 992, 992, 1121, 1121], "q = (1/2, 0, 1/2)": [78, 78, 80, 80, 91, 91, 119, 119, 120, 120, 140, 140, 153, 153, 164, 164, 196, 196, 219, 219, 238, 238, 268, 268, 272, 272, 311, 311, 337, 337, 348, 348, 374, 374, 420, 420, 432, 432, 460, 460, 467, 467, 514, 514, 526, 526, 544, 544, 554, 554, 669, 669, 844, 844, 898, 898, 913, 913, 931, 931, 955, 955, 982, 982, 1109, 1109]}, "dispersion_cm-1": {"(ζ, 0, 0)": {"ζ = 0": [0, 0, 0, 56, 91, 92, 99, 108, 116, 144, 146, 151, 156, 157, 170, 175, 203, 210, 211, 225, 229, 244, 250, 265, 276, 307, 317, 327, 330, 337, 352, 369, 389, 413, 421, 423, 430, 438, 443, 471, 477, 479, 488, 495, 511, 512, 516, 569, 576, 586, 664, 664, 842, 855, 887, 906, 913, 915, 941, 942, 946, 947, 957, 1041, 1101, 1151], "ζ = 1/4*": [56, 67, 76, 80, 89, 98, 101, 123, 125, 134, 142, 145, 154, 165, 167, 175, 188, 200, 224, 225, 236, 241, 264, 266, 274, 303, 320, 321, 326, 335, 365, 371, 378, 392, 413, 421, 436, 439, 443, 466, 476, 491, 501, 502, 507, 509, 516, 562, 564, 574, 661, 668, 852, 853, 890, 890, 907, 911, 924, 933, 937, 961, 989, 1045, 1102, 1136], "ζ = 1/2": [64, 69, 91, 97, 102, 106, 113, 126, 127, 130, 144, 150, 160, 161, 173, 173, 195, 198, 230, 230, 234, 236, 263, 275, 279, 290, 313, 327, 331, 332, 357, 372, 381, 396, 401, 403, 431, 446, 457, 460, 479, 490, 493, 506, 511, 517, 522, 544, 558, 561, 659, 670, 851, 872, 878, 881, 905, 921, 922, 924, 928, 947, 1015, 1047, 1102, 1122]}, "(0, ζ, 0)": {"ζ = 0": [0, 0, 0, 56, 91, 92, 99, 106, 118, 144, 145, 153, 156, 156, 170, 175, 203, 211, 213, 219, 228, 231, 244, 267, 276, 298, 313, 317, 330, 337, 359, 369, 390, 412, 421, 423, 430, 438, 441, 467, 471, 477, 488, 511, 512, 516, 562, 576, 580, 595, 664, 664, 842, 848, 906, 913, 914, 915, 941, 942, 946, 950, 957, 958, 1138, 1143], "ζ = 1/4*": [21, 33, 50, 53, 88, 89, 91, 111, 120, 131, 146, 150, 157, 159, 171, 173, 204, 210, 212, 216, 227, 229, 251, 267, 276, 292, 314, 318, 333, 340, 357, 366, 389, 403, 423, 425, 429, 432, 457, 468, 470, 476, 490, 509, 511, 515, 564, 572, 584, 593, 664, 664, 843, 847, 907, 912, 914, 915, 941, 942, 946, 949, 958, 958, 1138, 1142], "ζ = 1/2": [39, 39, 63, 63, 89, 89, 99, 99, 119, 119, 147, 147, 161, 161, 170, 170, 208, 208, 213, 213, 227, 227, 261, 261, 283, 283, 316, 316, 340, 340, 359, 359, 393, 393, 426, 426, 429, 429, 467, 467, 473, 473, 498, 498, 513, 513, 567, 567, 589, 589, 664, 664, 845, 845, 910, 910, 914, 914, 941, 941, 947, 947, 958, 958, 1140, 1140]}, "(0, 0, ζ)": {"ζ = 0": [0, 0, 0, 56, 91, 92, 99, 110, 116, 144, 146, 151, 156, 170, 170, 175, 203, 210, 211, 213, 229, 235, 244, 265, 270, 276, 317, 330, 337, 352, 353, 369, 389, 415, 421, 423, 430, 438, 442, 469, 471, 477, 488, 495, 512, 516, 548, 569, 576, 606, 664, 664, 842, 863, 887, 906, 913, 915, 934, 941, 942, 946, 957, 1021, 1101, 1151], "ζ = 1/4*": [48, 53, 70, 85, 86, 94, 99, 121, 130, 134, 142, 152, 165, 172, 177, 188, 197, 199, 220, 224, 231, 236, 245, 265, 269, 272, 324, 328, 338, 358, 359, 368, 390, 412, 421, 421, 434, 439, 441, 469, 469, 473, 480, 499, 501, 503, 550, 555, 575, 591, 664, 673, 849, 865, 883, 891, 911, 912, 938, 940, 951, 952, 972, 1015, 1106, 1139], "ζ = 1/2": [63, 63, 90, 90, 96, 96, 122, 122, 142, 142, 156, 156, 156, 156, 191, 191, 198, 198, 222, 222, 239, 239, 253, 253, 271, 271, 325, 325, 358, 358, 363, 363, 402, 402, 414, 414, 437, 437, 464, 464, 468, 468, 478, 478, 496, 496, 548, 548, 577, 577, 671, 671, 862, 862, 879, 879, 912, 912, 934, 934, 960, 960, 998, 998, 1119, 1119]}}, "density_of_states": {"bin_width_cm-1": 100, "percent_of_modes": [9, 18, 13, 12, 14, 10, 3, 0, 6, 11, 1, 3]}, "mean_frequency_cm-1": 448, "mean_frequency_by_element_cm-1": {"Er": 140, "Si": 595, "O": 495}, "debye_temperature_of_the_mean_frequency_K": 860, "widest_gap_cm-1": 159, "branch_groups": [{"branches": 50, "range_cm-1": [0, 614], "kinetic_energy_percent": {"O": 63, "Er": 24, "Si": 13}}, {"branches": 2, "range_cm-1": [659, 683], "kinetic_energy_percent": {"Si": 55, "O": 44}}, {"branches": 12, "range_cm-1": [842, 1055], "kinetic_energy_percent": {"O": 67, "Si": 33}}, {"branches": 2, "range_cm-1": [1101, 1163], "kinetic_energy_percent": {"O": 83, "Si": 17}}], "zero_point_energy_meV_per_atom": 83.4, "vibrational_free_energy_meV_per_atom": {"50 K": 83, "100 K": 82, "200 K": 73, "298 K": 58, "600 K": -20, "1000 K": -176}, "vibrational_entropy_J_per_K_mol_atoms": {"50 K": 1.3, "100 K": 4.6, "200 K": 11.5, "298 K": 17.6, "600 K": 31.4, "1000 K": 43.2}, "isochoric_heat_capacity_J_per_K_mol_atoms": {"50 K": 2.8, "100 K": 7.0, "200 K": 13.3, "298 K": 17.0, "600 K": 22.0, "1000 K": 23.8}, "isochoric_specific_heat_at_298_K_J_per_g_K": 0.373, "mean_on_site_force_constant_N_per_m": {"Er": 262, "Si": 730, "O": 308}, "rms_displacement_along_one_axis_at_298_K_Å": {"Er": 0.067, "Si": 0.063, "O": 0.088}, "rms_displacement_along_one_axis_at_0_K_Å": {"Er": 0.03, "Si": 0.039, "O": 0.057}, "rms_displacement_by_axis_at_298_K_Å": {"Er": {"a": 0.075, "b": 0.061, "c": 0.064}, "Si": {"a": 0.06, "b": 0.062, "c": 0.065}, "O": {"a": 0.088, "b": 0.087, "c": 0.09}}}, "ground_state": {"method": "r²SCAN", "program": "our DFT code", "energy_above_hull_meV_per_atom": 0, "magnetic_order_without_4f_moments": "none"}, "notes_on_the_results": {"notes": ["The zone's boundary is listed only where a wave doubles the cell. The softest mode there has 72% of its kinetic energy on Er and 18% on O."]}, "run_times": {"this_property": ["Our DFT code, r²SCAN single point, 37 runs (22 atoms, 48 k-points): 22 to 45 s each on 4 vCPUs (AMD EPYC), summing to 22 min.", "Our DFT code, r²SCAN single point, 122 runs (44 atoms, 24 k-points): 16 to 56 s each on 16 vCPUs (AMD EPYC), summing to 49 min.", "Our DFT code, r²SCAN DFPT permittivity and Born charges with their ground state (22 atoms, 40 k-points): 3.8 min on 4 vCPUs (Intel Xeon 6975P-C).", "phonopy, phonon spectrum and thermal properties from given force constants (22 atoms): 8 s on 4 vCPUs (AMD EPYC).", "phonopy, phonon density of states from given force constants (22 atoms): 5 s on 4 vCPUs (AMD EPYC).", "phonopy, phonon dispersion from given force constants (22 atoms): 3 s on 4 vCPUs (AMD EPYC).", "Together these used 15 vCPU-hours."]}}